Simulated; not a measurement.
{"formula": "NaLuCu2P2", "space_group": "P-3m1", "property": "Bader charges", "method": {"name": "r²SCAN, with Bader's analysis of the density", "program": "our DFT code", "known_error": "In our tests on over 100 crystals, our DFT code's and VASP's mean charges of an element differed by 0.01 e in the median, and by about 0.3 e at most, in perchlorates, where our DFT code's match a calculation with all the electrons."}, "notes": ["A Bader charge is not an oxidation state: in a salt it's usually smaller, and in an alloy it also counts how the atoms share the space.", "Our own script averages the atoms' charges, and gives any maximum of the density on a bond between two like atoms of a non-metal or metalloid to those atoms.", "Electrons between the atoms, as in an electride, count as an atom's unless the density has a maximum there."], "values": {"mean_charges_e": {"Na": 0.84, "Lu": 1.79, "Cu": -0.04, "P": -1.27}, "mean_basin_volumes_Å3": {"Na": 9.2, "Lu": 13.7, "Cu": 16.0, "P": 25.0}}, "structure": {"cell": {"a": 3.938, "c": 7.796}, "sites": [["Na", "1a", 0, 0, 0], ["Lu", "1b", 0, 0, 0.5], ["Cu", "2d", "1/3", "2/3", 0.2635], ["P", "2d", "1/3", "2/3", 0.7238]], "relaxed_in": "r²SCAN", "starting_structure": "a calculated one, made by putting other elements into a structure from the Materials Project or the Crystallography Open Database and relaxing it with the learned potential PET-OMat"}, "ground_state": {"method": "r²SCAN", "program": "our DFT code", "energy_above_hull_meV_per_atom": 0, "magnetic_order": "none"}, "run_times": {"this_property": ["Our DFT code, r²SCAN single point with Bader charges (6 atoms, 1,125 k-points): 25 s on 4 vCPUs (Intel Xeon)."]}}